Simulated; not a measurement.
{"formula": "Li4CoMn3O8", "space_group": "C2/m", "property": "band gap", "method": {"name": "HSE06, without phonons or spin–orbit coupling", "program": "dft", "known_error": "In our tests on 44 magnetic insulators of 3d metals, HSE06 missed the measured gap, mostly an edge of absorption, by 0.7 eV on average, and was usually too wide."}, "notes": ["Whether the gap is direct is left open, since the calculated cell is nearly 4 copies of a smaller one, whose bands it folds together.", "HSE06 can hold up moments and open a false gap in a compound that is really a metal, as many with one d electron or a mixed valence are.", "The remaining notes are on the crystal's structure and ground state.", "r²SCAN+U can choose the wrong magnetic order, or give one to a crystal that really has none."], "caution": "The crystal's structure or ground state is in some doubt; see the notes after the results.", "structure": {"cell": {"a": 9.964, "b": 5.985, "c": 5.939, "beta": 125.7}, "sites": [["Li", "2a", 0, 0, 0], ["Li", "2b", 0, 0.5, 0], ["Li", "4f", 0.25, 0.25, 0.5], ["Co", "2c", 0, 0, 0.5], ["Mn", "2d", 0, 0.5, 0.5], ["Mn", "4e", 0.25, 0.25, 0], ["O", "4i", 0.2498, 0, 0.7915], ["O", "4i", 0.2631, 0, 0.2839], ["O", "8j", 0.0104, 0.2699, 0.7395]], "relaxed_in": "r²SCAN+U (U = 2.3 eV on Co and 1.7 eV on Mn)", "starting_structure": "a calculated one from the Materials Project"}, "values": {"band_gap_eV": 1.72, "gap_type": null, "least_direct_gap_eV": null, "sizes_of_the_largest_moments_within_atomic_spheres_μB": {"Mn": 3.35, "Co": 2.57, "O": 0.14}}, "ground_state": {"method": "r²SCAN+U", "program": "dft", "energy_above_hull_meV_per_atom": 40, "band_gap_eV": 0.54, "magnetic_order": "ferrimagnetic", "kind_of_order_is_decided_in_this_method": false}, "notes_on_the_results": {"notes": ["The remaining notes are on the crystal's structure and ground state.", "The magnetic order is undecided, since the lowest states are too close to rank with confidence.", "The gap depends on the order: in r²SCAN+U and on the same k-points, another state, with opposed spins and no net moment, has a gap that is 0.29 eV wider."]}, "run_times": {"this_property": ["HSE06 single point with band energies (16 atoms, 48 k-points, bands at 4 k-points, spin-polarised): 80 s on 16 vCPUs (Intel Xeon)."]}}